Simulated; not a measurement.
{"formula": "Ca3Ce2ZrN6", "space_group": "C2/m", "property": "lattice thermal conductivity", "of": {"temperature_K": 600}, "method": {"name": "the phonons' Boltzmann equation with three-phonon, four-phonon and isotope scattering, and wave-like tunnelling between branches, on forces from r²SCAN", "program": "The DFT code, phono3py 4.13 and FourPhonon 1.3, with our own scripts for the force constants", "known_error": "In our test of r²SCAN near 300 K on 7 crystals with such strongly damped phonons, it was typically a factor of 1.4 from the measured value, and mostly too low."}, "notes": ["The crystal is taken as perfectly ordered, and any mixing of its elements on one kind of site, as in a solid solution, would usually lower the conductivity, and greatly if their masses differ widely.", "The conductivity is a mean over directions, for the perfect lattice as it is at 0 K, whether or not that survives to this temperature.", "The force constants were fitted to the forces in 118 randomly displaced supercells, with Born charges found by perturbation theory with r²SCAN.", "The strongest bonds set the cubic forces' share, which says little of a loosely held atom.", "The carriers' medians are weighted by the heat that each mode carries, and that of the free path needn't be the product of the other two. These medians follow whichever modes still carry the heat, so more scattering can raise them.", "Branches are counted from the lowest at each wavevector.", "The phonons' mesh has 810 wavevectors, and a listed mode's share of the heat is that of all its equivalent wavevectors together. The modes nearest Γ also stand for the longer waves that the mesh misses, so their shares, and those of the lowest frequencies, depend on the mesh.", "Tunnelling between branches is in the conductivity, and is left out of the shares of the heat and of the medians.", "Wavevectors q are in the reciprocal axes of the conventional cell.", "The remaining notes are on the crystal's structure and ground state.", "The gap in r²SCAN is typically 20 to 30% too narrow, by our tests."], "caution": "Some of these results are doubtful; see the notes after them.", "values": {"conductivity_W_per_m_K": 3.1, "conductivity_by_axis_W_per_m_K": {"a": 3.5, "b": 3.3, "c": 2.7}, "principal_conductivities_W_per_m_K": [2.6, 3.3, 3.5], "isotopically_pure_conductivity_W_per_m_K": 3.1, "conductivity_in_100_nm_grains_W_per_m_K": 2.5, "conductivity_by_axis_within_one_100_nm_grain_W_per_m_K": {"a": 2.8, "b": 2.7, "c": 2.0}, "frequency_below_which_heat_is_carried_in_100_nm_grains_cm-1": {"50%": 86, "90%": 257}, "percent_of_heat_by_the_lowest_three_branches_in_100_nm_grains": 72, "lattice_thermal_diffusivity_mm2_per_s": 1.2, "isochoric_heat_capacity_MJ_per_m3_K": 2.67, "heat_carriers": {"median_free_path_nm": 19, "median_speed_km_per_s": 3.8, "median_lifetime_ps": 4.4, "percent_of_heat_capacity_that_carries_half_the_heat": 0.54}, "frequency_below_which_heat_is_carried_cm-1": {"50%": 70, "90%": 218}, "percent_of_heat_by_frequency_cm-1": {"0 to 50": 33, "50 to 100": 38, "100 to 150": 11, "150 to 200": 6, "200 to 250": 4, "250 to 300": 2, "300 to 350": 1, "over 350": 5}, "percent_of_heat_by_branch": {"1": 16, "2": 37, "3": 25, "4": 1, "5": 2, "6": 1, "7 to 36": 17}, "modes_that_carry_the_most_heat": [{"branch": 3, "at": "q = (0, 0, 1/9)", "equivalent_wavevectors": 2, "frequency_cm-1": 45, "speed_km_per_s": 6.7, "lifetime_ps": 20, "percent_of_heat": 3.6}, {"branch": 3, "at": "q = (1/9, 0, 0)", "equivalent_wavevectors": 2, "frequency_cm-1": 47, "speed_km_per_s": 7.2, "lifetime_ps": 15, "percent_of_heat": 3.3}, {"branch": 2, "at": "q = (0, 1/5, 1/9)", "equivalent_wavevectors": 4, "frequency_cm-1": 39, "speed_km_per_s": 4.2, "lifetime_ps": 24, "percent_of_heat": 3.0}, {"branch": 2, "at": "q = (0, 1/5, 0)", "equivalent_wavevectors": 2, "frequency_cm-1": 27, "speed_km_per_s": 4.1, "lifetime_ps": 40, "percent_of_heat": 3.0}, {"branch": 2, "at": "q = (1/9, 0, −1/9)", "equivalent_wavevectors": 2, "frequency_cm-1": 32, "speed_km_per_s": 4.2, "lifetime_ps": 38, "percent_of_heat": 2.8}, {"branch": 1, "at": "q = (1/9, 0, −1/9)", "equivalent_wavevectors": 2, "frequency_cm-1": 32, "speed_km_per_s": 4.1, "lifetime_ps": 37, "percent_of_heat": 2.7}, {"branch": 2, "at": "q = (1/9, 1/5, 0)", "equivalent_wavevectors": 4, "frequency_cm-1": 38, "speed_km_per_s": 4.1, "lifetime_ps": 20, "percent_of_heat": 2.4}, {"branch": 3, "at": "q = (0, 1/5, 0)", "equivalent_wavevectors": 2, "frequency_cm-1": 46, "speed_km_per_s": 7.1, "lifetime_ps": 11, "percent_of_heat": 2.4}], "heat_capacity_weighted_anharmonic_linewidth_percent_of_frequency": 7.9, "cubic_forces_at_classical_thermal_displacements_percent_of_harmonic": 17, "four_phonon_percent_of_heat_carrying_phonons_scattering": 14, "tunnelling_percent_of_conductivity": 20}, "structure": {"cell": {"a": 6.028, "b": 10.447, "c": 6.002, "beta": 109.53}, "sites": [["Ca", "2a", 0, 0, 0], ["Ca", "4g", 0, 0.337, 0], ["Ce", "4h", 0, 0.167, 0.5], ["Zr", "2d", 0, 0.5, 0.5], ["N", "4i", 0.2535, 0, 0.7178], ["N", "8j", 0.2325, 0.3406, 0.7197]], "relaxed_in": "r²SCAN", "starting_structure": "a calculated one from the Alexandria database"}, "ground_state": {"method": "r²SCAN", "program": "dft", "energy_above_hull_meV_per_atom": 9, "magnetic_order": "none"}, "notes_on_the_results": {"notes": ["The direction of the lowest principal value lies 5° from the normal to a and b.", "The conductivity would be 14% higher without four-phonon scattering, and unchanged in the relaxation-time approximation.", "Our own correction for the longest sound waves, which phono3py's mesh samples poorly, gives 12% of the conductivity.", "The grains' walls are taken to scatter every phonon. The conductivity in grains includes 0.64 W/(m K) of tunnelling, which was calculated again with the walls' scattering added to the modes' widths. The values by axis within one grain include tunnelling.", "Tunnelling isn't calculated again for the mean values without four-phonon scattering and with one isotope of each element, but is held at 0.64 W/(m K).", "By the fitted force constants, the lowest optical mode at Γ is 117 cm⁻¹, with 93% of its kinetic energy on Ce; and the lowest mode of the waves that double the cell, at q = (0, 0, 1/2), is 74 cm⁻¹, moving the atoms mostly along b, with 70% of its kinetic energy on Ce and 25% on Zr. A mode can be low because its atoms are heavy, so these shares needn't show which atom is held most loosely.", "At 600 K its phonons are strongly damped. Heat then also shifts their frequencies, which is left out, and can change the value by a third or more.", "A separate calculation of its harmonic spectrum, by frozen waves, found no imaginary mode at its own wavevectors."]}, "run_times": {"this_property": ["Drawing of randomly displaced supercells: 2 s on 4 vCPUs (AMD EPYC).", "r²SCAN single point, 104 runs: from 8 s (60 atoms, 6 k-points) to 62 s (36 atoms, 18 k-points) on 16 vCPUs, summing to 36 min.", "r²SCAN single point, 18 runs (36 atoms): from 24 s (9 k-points) to 40 s (12 k-points) on 4 vCPUs (Intel Xeon), summing to 10 min.", "r²SCAN DFPT permittivity and Born charges with their ground state (12 atoms, 100 k-points, 144-point k-mesh for the field's response in a reduced basis, 640-point k-mesh for the sum of the electric susceptibility): 4.0 min on 16 vCPUs (Intel Xeon).", "phono3py and FourPhonon, phonon Boltzmann transport with three-phonon scattering and randomly sampled four-phonon processes, after a fit of force constants to given forces (12 atoms, 810 three-phonon q-points): 8.9 min on 16 vCPUs (AMD EPYC).", "Together these used 14 vCPU-hours."]}}